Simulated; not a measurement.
{"formula": "Ba3Al2P4", "space_group": "Pnma", "property": "Seebeck coefficient against doping and temperature", "of": {"carriers": "electrons"}, "method": {"name": "Boltzmann equation at a constant relaxation time, on r²SCAN's bands with spin–orbit coupling and without rVV10", "program": "The DFT code and BoltzTraP2 26.3.1", "known_error": "In our only tests with gaps over 1 eV in r²SCAN, on three oxides and TiCoSb, whose gaps reach 2.2 eV, it fell short of all 14 measured coefficients, typically by a third. Our checks add no k-points between the lines that a note describes, so a value can occasionally be off by several times what they show, above all where many bands cross near an edge, as in a supercell."}, "notes": ["Each mass is that of one parabolic band with as many electrons and the same conductivity or Seebeck coefficient.", "The values without an axis are for grains of all orientations side by side.", "While one sign of carrier conducts, the coefficient depends on how the relaxation time changes with energy, and not on its length. The second set of values has scattering in proportion to the density of states, which in doped crystals missed measurements by more, nearly always falling short, and sometimes had the wrong sign.", "The highest power factor is sought among the dopings of 10¹⁷ to 10²¹ per cm³ that give the coefficient the carriers' own sign, and leave the Fermi level within 0.5 eV of the gap.", "Doping only moves the Fermi level in the static crystal's bands, which is crude at 10²¹ per cm³. Phonon drag and polarons are left out, and whether the crystal can be so doped or so heated isn't calculated.", "The remaining notes are on the crystal's structure and ground state.", "The gap in r²SCAN+rVV10 is typically 20 to 30% too narrow, by our tests."], "structure": {"cell": {"a": 7.264, "b": 11.532, "c": 11.602}, "sites": [["Ba", "4c", 0.0963, 0.25, 0.2341], ["Ba", "8d", 0.0784, 0.0772, 0.8614], ["Al", "8d", 0.0582, 0.125, 0.536], ["P", "4c", 0.3074, 0.25, 0.4721], ["P", "4c", 0.4096, 0.25, 0.8308], ["P", "8d", 0.1531, 0.5568, 0.6128]], "relaxed_in": "r²SCAN+rVV10", "starting_structure": "a calculated one from the Materials Project"}, "values": {"net_doping_per_cm3": [1e+18, 1e+19, 1e+20, 1e+21], "seebeck_coefficient_microvolt_per_K": {"300 K": [-533, -340, -182, -62], "600 K": [-665, -468, -277, -110], "900 K": [-720, -522, -326, -140]}, "seebeck_coefficient_with_scattering_by_density_of_states_microvolt_per_K": {"300 K": [-432, -239, -82, -10], "600 K": [-559, -362, -178, -44], "900 K": [-632, -434, -242, -77]}, "seebeck_coefficient_by_axis_microvolt_per_K": {"a": {"300 K": [-566, -372, -204, -50], "600 K": [-670, -472, -278, -91], "900 K": [-710, -512, -314, -119]}, "b": {"300 K": [-485, -291, -129, -81], "600 K": [-634, -438, -255, -138], "900 K": [-724, -526, -334, -171]}, "c": {"300 K": [-498, -304, -148, -122], "600 K": [-685, -488, -307, -168], "900 K": [-764, -566, -372, -189]}}, "conductivity_over_relaxation_time_1e18_per_ohm_m_s": {"300 K": [0.026, 0.26, 2.3, 18], "600 K": [0.02, 0.2, 1.9, 15], "900 K": [0.016, 0.16, 1.5, 13]}, "conductivity_over_relaxation_time_by_axis_1e18_per_ohm_m_s": {"a": {"300 K": [0.045, 0.45, 4.7, 42], "600 K": [0.041, 0.41, 4.1, 32], "900 K": [0.032, 0.32, 3.1, 25]}, "b": {"300 K": [0.022, 0.22, 1.6, 7.3], "600 K": [0.012, 0.12, 1.1, 7.5], "900 K": [0.0088, 0.088, 0.85, 7.1]}, "c": {"300 K": [0.01, 0.099, 0.76, 6.0], "600 K": [0.0071, 0.07, 0.67, 6.6], "900 K": [0.0065, 0.065, 0.65, 6.4]}}, "undoped_seebeck_coefficient_microvolt_per_K": {"900 K": -218}, "undoped_seebeck_coefficient_with_scattering_by_density_of_states_microvolt_per_K": {"900 K": -306}, "undoped_seebeck_coefficient_by_axis_microvolt_per_K": {"a": {"900 K": -276}, "b": {"900 K": -339}, "c": {"900 K": null}}, "undoped_conductivity_over_relaxation_time_1e18_per_ohm_m_s": {"900 K": 0.00039}, "undoped_conductivity_over_relaxation_time_by_axis_1e18_per_ohm_m_s": {"a": {"900 K": 0.00076}, "b": {"900 K": 0.0002}, "c": {"900 K": null}}, "undoped_carriers_of_each_sign_per_cm3": {"900 K": 1.5e+16}, "fermi_level_above_the_conduction_band_bottom_eV": {"300 K": [-0.09, -0.03, 0.05, 0.18], "600 K": [-0.25, -0.14, -0.01, 0.16], "900 K": [-0.45, -0.27, -0.09, 0.12]}, "conductivity_mass_in_electron_masses": {"300 K": [1.1, 1.1, 1.2, 1.5], "600 K": [1.4, 1.4, 1.5, 1.8], "900 K": [1.8, 1.8, 1.8, 2.2]}, "seebeck_mass_in_electron_masses": {"300 K": [1.4, 1.4, 1.8, 2.1], "600 K": [1.9, 1.9, 2.0, 2.0], "900 K": [1.9, 1.9, 1.9, 1.9]}, "highest_power_factor_over_relaxation_time_1e10_W_per_m_K2_s": {"300 K": 10, "600 K": 21, "900 K": 27}, "doping_at_that_power_factor_per_cm3": {"300 K": 4e+20, "600 K": 5e+20, "900 K": 6e+20}, "seebeck_coefficient_at_that_power_factor_microvolt_per_K": {"300 K": -116, "600 K": -160, "900 K": -179}, "gap_of_these_bands_eV": 1.59}, "ground_state": {"method": "r²SCAN+rVV10", "program": "dft", "energy_above_hull_meV_per_atom": 0, "magnetic_order": "none"}, "notes_on_the_results": {"notes": ["The bands have a gap of 1.59 eV, against a gap of 1.59 eV without spin–orbit coupling.", "Within 0.3 eV of their bottom, the conduction bands have minima at Γ (one valley), at Γ (one valley, 0.17 eV higher), at a point near k = (0.25, 0.08, 0) (2 valleys, 0.22 eV higher), at the zone-boundary point k = (0.5, 0.5, 0) (one valley, 0.27 eV higher) and further off at other points. Here k is in the reciprocal axes of the conventional cell. Valleys with a barrier of under 15 meV between them count as one. Where two bands cross, the interpolation can make the crossing look like a valley.", "The sums count the calculated bands' states within 1.2 eV of the band edges, with BoltzTraP2's limit on the Fermi function's argument (fd._FD_XMAX) set to 60. For the second set, our script finds the mean squared velocity at each energy in bins of 0.005 meV, on up to eight randomly shifted k-meshes.", "BoltzTraP2 interpolated the bands from 203 k-points that symmetry leaves distinct, and misses further points near the edges by about 2 meV. The crystal's lattice planes lie up to 11.6 Å apart, so each k-point near a band edge was put on a line of 12 across the zone, at right angles to those planes. As a check, the sums were repeated with lines of half as many, and with a Fourier series that is smoother from one line to the next, each time with other random shifts. That changes the given tables of Seebeck coefficients and conductivities by 5% or less, with a coefficient's size taken as at least 86 μV/K and at most 500. Any that it changes by over 5%, or doesn't give, is null, as is an axis's coefficient wherever its conductivity is. So is any mass or power factor that rests on one, or itself changes by over 10%, or whose best doping isn't settled.", "The undoped values hang on the gap, and the coefficient above all on the assumption that electrons and holes have the same relaxation time. At 900 K they hold only for a perfect crystal, since a real one's defects can outnumber so few carriers. At 300 and 600 K so few carriers cross the gap that they aren't given.", "The remaining notes are on the crystal's structure and ground state.", "An estimate puts this formula's other structure higher. It rests on a stored DFT result in the DFT code's r²SCAN, shifted by a fit to the scale of the DFT code's r²SCAN+rVV10. Only the shift depends on a structure that a learned potential relaxed."]}, "run_times": {"this_property": ["r²SCAN single point (36 atoms, 12 k-points): 25 s on 4 vCPUs (AMD EPYC).", "r²SCAN single point (36 atoms, 54 k-points): 16 s on 16 vCPUs (AMD EPYC).", "r²SCAN single point with band energies, 2 runs (36 atoms, 12 k-points): 14 s (bands at 12 k-points) and 33 s (bands at 47 k-points) on 16 vCPUs (AMD EPYC).", "r²SCAN+SOC single point with band energies, 3 runs (36 atoms, 12 k-points): from 1.8 min (bands at 16 k-points) to 3.6 min (bands at 64 k-points) on 16 vCPUs (Intel Xeon), summing to 7.4 min.", "r²SCAN+SOC single point with band energies (36 atoms, 12 k-points, bands at 126 k-points): 9.2 min on 16 vCPUs (Intel Xeon).", "BoltzTraP2, band interpolation and Boltzmann transport, 3 runs (36 atoms, 31 bands): from 21 s (152 irreducible k-points) to 25 s (203 irreducible k-points) on 4 vCPUs (Intel Xeon), summing to 68 s.", "BoltzTraP2, band interpolation and search for valleys (36 atoms, 31 bands, 83 irreducible k-points): 2 s on 4 vCPUs (AMD EPYC).", "Together these used 4.8 vCPU-hours."]}}